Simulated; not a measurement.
{"molecule": "HfOCl2", "what": "The cross section and rate for the ionisation of dichlorooxohafnium by electrons, with its polarisability, in the gas", "formula": "Cl2HfO", "about": "Each species is calculated as one molecule in vacuum, in its lowest form found. Molecules are chosen to fill series, and some have never been made.", "series": ["The ions of MOCl2, in the gas", "The ions of Hf(O)X2, in the gas", "The ions of HfOClₙ, in the gas"], "method": {"structure": "The lowest form found of the neutral, a singlet, from starts that the learned potential OrbMol-v2 proposed. It was relaxed in ωB97X-D3(BJ), in PySCF.", "cross_section": "The binary-encounter-Bethe (BEB) model of Kim and Rudd (Phys. Rev. A 50, 3954), a formula with no fitted constant, on the binding and kinetic energies of Hartree–Fock orbitals from PySCF 2.15.1. Those are in def2-TZVP. The level with the largest share (88%) of the orbital that ωB97X-D3(BJ)'s ion lacks is moved to ωB97M-V's vertical ionisation energy, as is any that lies above that, and the others keep Hartree–Fock's energies, which are often too deep. The rates depend strongly on those levels, so they're rougher than the peak. It's the total over all the ions that a collision gives, but leaves out excitation followed by autoionisation. Orbitals of like energies are listed together. Atoms beyond Ne have that basis uncontracted, and SBKJC core potentials, after Huo and Kim (Chem. Phys. Lett. 319, 576). Ionisation from those cores is left out.", "on_G₀W₀'s_levels": "The same sum, on ωB97X-D3(BJ)'s orbitals in that basis, with their binding energies from PySCF's G₀W₀ (density-fitted, by analytic continuation), and with no level moved. Each estimates a band of the photoelectron spectrum, without spin–orbit coupling, though beyond about 20 eV a real band often breaks up into satellites. Levels that DFT puts deeper than 40 eV only keep DFT's energies, and are marked so. A level's make-up is Löwdin's, in the free atoms' orbitals.", "dipole_and_polarisability": "ωB97M-V without its VV10 term, in PySCF, with all electrons in x2c-TZVPPall and diffuse functions. The polarisability is the electronic part alone, from the dipole in small static fields."}, "checks_against_measurements": ["On 1 measured peak cross section of a transition metal's compound, BEB on Hartree–Fock's levels is off by 0.30 Å² (2.0%), but that is too few to judge. BEB on G₀W₀'s levels is off by 9.7%.", "The rates, and the cross sections away from the peak, aren't checked.", "On 23 measured first photoelectron bands of transition metals' compounds (mostly closed shells), G₀W₀ is off by a mean of 0.25 eV (2.6%) and at most 0.7 eV, which passes the limit of 5% that was set beforehand. Their deeper levels aren't checked.", "On 16 measured polarisabilities (of hydrides, halides, three metallocenes and OsO4), ωB97M-V is off by a mean of 0.31 Å³ (3.6%), which passes the limit of 6% that was set beforehand, as do its trends. It had no case like this one, so this counts as unchecked."], "vertical_ionisation_energy_eV": {"ωB97M-V": 11.06, "PBE0-D3(BJ)": 10.79, "r²SCAN-D4": 10.61, "B2GP-PLYP-D3(BJ)": 11.31, "CCSD(T)": 11.28}, "Hartree–Fock_orbitals_[binding_eV,kinetic_eV,electrons]": [[12.3, 42.9, 2, "moved to the ionisation energy"], [12.8, 42.1, 4], [13.1, 25.1, 2], [13.3, 29.1, 2], [13.4, 24.8, 2], [14.0, 43.5, 2], [14.3, 30.5, 2], [14.7, 24.8, 2], [29.4, 16.2, 4], [31.9, 79.2, 2], [47.0, 43.2, 6], [83.3, 33.0, 2], [558.6, 794.6, 2]], "BEB_cross_section_Å²": {"12 eV": 0.0812, "15 eV": 1.12, "20 eV": 3.91, "30 eV": 7.44, "50 eV": 10.4, "70 eV": 11.1, "100 eV": 10.9, "200 eV": 8.75, "500 eV": 5.18, "1000 eV": 3.15}, "its_peak": {"eV": 77, "Å²": 11.1}, "BEB_rate_coefficient_for_Maxwellian_electrons_m³_per_s": {"kT = 2 eV": {"value": 1.5e-16, "with_the_methods'_highest_and_lowest_ionisation_energies": [1.4e-16, 1.7e-16]}, "kT = 3 eV": {"value": 1.6e-15, "with_the_methods'_highest_and_lowest_ionisation_energies": [1.6e-15, 1.7e-15]}, "kT = 5 eV": {"value": 1.3e-14, "with_the_methods'_highest_and_lowest_ionisation_energies": [1.3e-14, 1.3e-14]}, "kT = 10 eV": {"value": 7.3e-14, "with_the_methods'_highest_and_lowest_ionisation_energies": [7.2e-14, 7.4e-14]}}, "on_G₀W₀'s_levels": {"G₀W₀_levels_[binding_eV,kinetic_eV,electrons,make-up]": [[11.3, 45.7, 2, "56% O 2p, 39% Cl 3p"], [11.5, 51.1, 2, "54% O 2p, 38% Cl 3p"], [11.9, 45.8, 2, "60% O 2p, 25% Cl 3p"], [12.3, 25.5, 2, "90% Cl 3p"], [12.5, 29.8, 2, "68% Cl 3p"], [12.6, 23.9, 2, "82% Cl 3p"], [12.8, 33.8, 2, "57% Cl 3p, 23% O 2p"], [13.3, 30.4, 2, "64% Cl 3p"], [13.8, 24.3, 2, "82% Cl 3p"], [24.7, 16.0, 2, "93% Cl 3s"], [24.8, 18.2, 2, "84% Cl 3s"], [26.9, 79.3, 2, "77% O 2s"], [42.6, 43.1, 6, "96% Hf 5p", "DFT's"], [74.6, 33.5, 2, "98% Hf 5s", "DFT's"], [522.3, 793.9, 2, "100% O 1s", "DFT's"]], "BEB_cross_section_Å²": {"12 eV": 0.0958, "15 eV": 1.8, "20 eV": 4.89, "30 eV": 8.78, "50 eV": 11.9, "70 eV": 12.6, "100 eV": 12.2, "200 eV": 9.71, "500 eV": 5.7, "1000 eV": 3.46}, "its_peak": {"eV": 74, "Å²": 12.6}, "BEB_rate_coefficient_for_Maxwellian_electrons_m³_per_s": {"kT = 2 eV": 2.2e-16, "kT = 3 eV": 2.2e-15, "kT = 5 eV": 1.6e-14, "kT = 10 eV": 8.8e-14}, "agreement": "Its first level, at 11.32 eV, is 2% above ωB97M-V's vertical ionisation energy. Its peak is 13% above that on Hartree–Fock's levels, and its rate at kT = 3 eV is 37% above theirs."}, "in_ωB97M-V": {"dipole_moment_D": 3.07, "mean_polarisability_Å³": 9.88}, "atoms_in_ωB97X-D3(BJ)_Å": "Hf 0.000 0.000 0.000; O -0.571 1.083 -1.238; Cl 0.876 1.074 1.923; Cl 0.733 -2.107 -0.799", "run_times": ["ωB97X-D3(BJ) relaxations of a neutral species, with its vibrations, and its single points in four functionals and with spin–orbit coupling, and its ions at that structure, its Hartree–Fock orbitals and its dipole in small fields, in PySCF (4 atoms): 660 s on 4 vCPUs (AMD EPYC).", "ωB97X-D3(BJ) single points of a neutral and its cation, with the neutral's Hartree–Fock orbitals and G0W0 levels, in PySCF (4 atoms): 23 s on 4 vCPUs (AMD EPYC)."]}